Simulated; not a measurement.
{"formula": "CeNi4Cd", "space_group": "F-43m", "property": "a calculation that gave no result", "of": {"calculation": "magnetocrystalline anisotropy", "settings": {"functional": "r2SCAN", "self-consistent": false}}, "method": {"name": "magnetocrystalline anisotropy, for the crystal as relaxed in r²SCAN", "program": "dft"}, "notes": ["The remaining notes are on the crystal's structure and ground state.", "r²SCAN leaves the 4f electron of trivalent Ce at the Fermi level, which can make an insulator a metal. A partly filled 4f shell has several states in r²SCAN, and a calculation can end in one that is up to 0.1 eV per atom above the lowest."], "caution": "The crystal's structure or ground state is in some doubt; see the notes after the results.", "structure": {"cell": {"a": 7.007}, "sites": [["Ce", "4a", 0, 0, 0], ["Ni", "16e", 0.6238, 0.6238, 0.6238], ["Cd", "4c", 0.25, 0.25, 0.25]], "relaxed_in": "r²SCAN", "starting_structure": "a measured one from the Crystallography Open Database"}, "ground_state": {"method": "r²SCAN", "program": "dft", "energy_above_hull_meV_per_atom": 0, "magnetic_order": "ferrimagnetic", "kind_of_order_is_decided_in_this_method": false}, "notes_on_the_results": {"notes": ["The anisotropy is not settled, since in r²SCAN the moments shrink to 0.08 μB or less, from 0.06 in the ground state.", "The remaining notes are on the crystal's structure and ground state.", "DFT often gives a metal weak moments that the real one lacks, so this one's may not be real."]}, "run_times": {"this_calculation": ["r²SCAN single point with force-theorem magnetic anisotropy (6 atoms, 432 k-points, spin-polarised): 63 s on 4 vCPUs (AMD EPYC)."]}}